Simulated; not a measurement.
{"formula": "AgAuF4", "space_group": "Fddd", "property": "electronic permittivity and Born charges", "method": {"name": "HSE06 perturbation theory, with the ions held, on the structure from r²SCAN", "program": "dft", "known_error": "In our tests of HSE06 on 19 crystals without moments, the electronic permittivity was typically 2% from the measured one, and at worst 35% too low."}, "notes": ["The indices and the reflectance, at normal incidence, hold well below the gap and above the vibrations, and the polarisability is by Clausius and Mossotti's relation. A single permittivity is a mean over directions, and the single index and the reflectance follow from the mean electronic permittivity. The principal indices are listed lowest first, and the birefringence is their spread.", "Tensors have x along a and y in the plane of a and b, and a Born tensor is that of the atom at its site's listed position, with a row for each direction of the field.", "The structure's stability wasn't tested in HSE06.", "The values leave out spin–orbit coupling.", "The remaining notes are on the crystal's structure and ground state.", "r²SCAN puts Cu's and Ag's filled d levels too high, so such a compound's gap is typically 1 to 2 eV too narrow, and can close."], "structure": {"origin_choice": 2, "cell": {"a": 7.063, "b": 9.338, "c": 10.94}, "sites": [["Ag", "8a", 0.125, 0.125, 0.125], ["Au", "8b", 0.125, 0.125, 0.625], ["F", "32h", 0.0781, 0.3621, 0.9954]], "relaxed_in": "r²SCAN", "starting_structure": "a calculated one from the Alexandria database"}, "values": {"electronic_permittivity": 2.87, "refractive_index": 1.69, "principal_refractive_indices": [1.542, 1.703, 1.827], "birefringence": 0.285, "reflectance_below_the_gap": 0.066, "electronic_polarisability_Å3_per_formula_unit": 8.27, "electronic_permittivity_tensor": [[3.34, 0, 0], [0, 2.38, 0], [0, 0, 2.9]], "born_charges_e": [{"site": "Ag", "mean": 1.43, "tensor": [[1.82, 0, 0], [0, 1.27, 0], [0, 0, 1.2]]}, {"site": "Au", "mean": 2.39, "tensor": [[3.09, 0, 0], [0, 1.28, 0], [0, 0, 2.81]]}, {"site": "F", "mean": -0.96, "tensor": [[-1.23, 0.04, -0.59], [0.05, -0.64, 0.06], [-0.54, 0.07, -1.0]]}]}, "ground_state": {"method": "r²SCAN", "program": "dft", "energy_above_hull_meV_per_atom": 41, "magnetic_order": "none"}, "notes_on_the_results": {"notes": ["The remaining notes are on the crystal's structure and ground state.", "The crystal lies 41 meV per atom above another structure of this formula, a measured one (COD 4331391) in space group I4/mcm."]}, "run_times": {"this_property": ["HSE06 single point (12 atoms, 3×3×3 k-mesh): 11 s on 16 vCPUs (Intel Xeon).", "HSE06 DFPT permittivity and Born charges with their ground state (12 atoms, 3×3×3 k-mesh, further k-points of its own for the field's response): 58 s on 16 vCPUs (Intel Xeon).", "Together these used 18 vCPU-minutes."]}}